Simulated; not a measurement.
{"formula": "Cr3Ta8O24", "space_group": "Imm2", "property": "relaxed structure and formation energy", "method": {"name": "r²SCAN+U (U = 1 eV on Cr)", "program": "dft", "known_error": "On oxides and halides with a U in our tests, it missed measured formation enthalpies by 0.03 eV per atom and volumes by 1% on average. Its competing phases and elements may have used any of our builds. Put on one zero, their energies agreed within 0.13 meV per atom in nine of ten, but about one magnetic run in fifty ended in another state."}, "notes": ["A learned potential took the relaxation's first steps, and DFT finished it. No distortion of lower symmetry was looked for, except any that an order of spins or orbitals brings, so the crystal may be unstable against one.", "The values with spin–orbit coupling rest on a further run, with no atom moved and the spins started along c. All the others leave it out.", "The hull is built from a list of measured and predicted phases of these elements, in the same method. Most of those were relaxed by a learned potential and then loosely by DFT, which in a few left the potential's cell as it was.", "The energies of the metals with a U, and of O₂, F₂ and Cl₂, each have a shift that is fitted to measured formation enthalpies.", "The states at the Fermi level are averaged over about 0.1 eV.", "A label such as Cr1 counts that element's sites, in the structure's order.", "The formation energy is relative to Cr's fitted energy, bcc Ta and O₂'s fitted energy.", "r²SCAN+U can choose the wrong magnetic order, or give one to a crystal that really has none."], "caution": "Some of these results are doubtful; see the notes after them.", "values": {"formation_energy_eV_per_atom": -2.934, "energy_above_hull_meV_per_atom": 85, "band_gap_eV": 0.0, "states_at_fermi_level_per_eV_per_atom": 0.07, "unenhanced_sommerfeld_coefficient_mJ_per_K2_per_mol_of_atoms": 0.16, "density_g_per_cm3": 8.08, "volume_Å3_per_atom": 11.67, "magnetic_order": "ferromagnetic", "kind_of_order_is_decided_in_this_method": false, "net_moment_μB_per_formula_unit": 10.0, "formation_energy_with_spin_orbit_eV_per_atom": -2.93, "band_gap_with_spin_orbit_eV": 0.0, "states_at_fermi_level_with_spin_orbit_per_eV_per_atom": 0.08, "dimensions_of_bonding": 3, "is_polar": true, "nearest_neighbours_Å": {"Ta–O": 1.81, "Cr–O": 1.86}, "neighbours": {"Cr1, Cr2 and Cr3": "6 O at 1.86 to 2.16 Å [CrO₆ octahedron, uneven bonds, angles 75 to 102°]", "Ta1, Ta2, Ta3, Ta5 and Ta7": "6 O at 1.88 to 2.08 Å [TaO₆ octahedron, uneven bonds, angles 79 to 100°]", "Ta4": "6 O (2 at 1.81, 2 at 2.06 and 2 at 2.25 Å, the nearest two 88° apart) [TaO₆ octahedron, uneven bonds, angles 72 to 100°]", "Ta6 and Ta8": "6 O at 1.88 to 2.15 Å [TaO₆ octahedron, uneven bonds, angles 76 to 101°]", "O1 and O2": "2 Ta at 1.96 to 2.06 Å and 1 Cr at 2.04 to 2.06 Å", "O3, O4 and O7": "2 Ta at 1.94 to 2.08 Å and 1 Cr at 2.01 to 2.16 Å", "O5": "2 Ta at 1.88 and 1.91 Å (146° apart)", "O6 and O12": "1 Cr at 1.86 to 1.96 Å and 1 Ta at 1.81 to 1.88 Å (Cr–O–Ta 96 to 146°)", "O8": "3 Ta (1 at 2.01, 1 at 2.05 and 1 at 2.15 Å)", "O9": "3 Ta (1 at 1.99, 1 at 2.01 and 1 at 2.13 Å)", "O10": "2 Ta at 1.95 and 2.05 Å and 1 Cr at 2.00 Å", "O11": "2 Ta at 1.88 and 2.25 Å and 1 Cr at 2.03 Å"}, "shortest_distances_of_other_pairs_Å": {"Cr–Ta": 2.8, "Ta–Ta": 2.98}, "lowest_mixture_of_other_formulas": [{"formula": "Ta2O5", "space_group": "C2/c", "share_of_atoms": 0.533, "formation_energy_eV_per_atom": -3.196, "structure_is_by_analogy": true}, {"formula": "CrTaO4", "space_group": "I4_1md", "share_of_atoms": 0.457, "formation_energy_eV_per_atom": -2.875, "structure_is_from": "the Materials Project"}, {"formula": "Cr", "share_of_atoms": 0.009}], "energy_above_that_mixture_meV_per_atom": 85}, "structure": {"cell": {"a": 6.648, "b": 6.677, "c": 18.405}, "sites": [["Cr", "2a", 0, 0, 0], ["Cr", "2a", 0, 0, 0.4908], ["Cr", "2b", 0, 0.5, 0.2436], ["Ta", "2a", 0, 0, 0.3213], ["Ta", "2a", 0, 0, 0.6592], ["Ta", "2a", 0, 0, 0.8288], ["Ta", "2b", 0, 0.5, 0.0917], ["Ta", "2b", 0, 0.5, 0.4104], ["Ta", "2b", 0, 0.5, 0.5722], ["Ta", "2b", 0, 0.5, 0.743], ["Ta", "2b", 0, 0.5, 0.9201], ["O", "4c", 0.1927, 0, 0.7438], ["O", "4c", 0.193, 0, 0.5785], ["O", "4c", 0.1977, 0, 0.9065], ["O", "4c", 0.1993, 0, 0.4088], ["O", "4c", 0.2142, 0, 0.2547], ["O", "4c", 0.2181, 0, 0.0635], ["O", "4d", 0, 0.301, 0.3283], ["O", "4d", 0, 0.3012, 0.8283], ["O", "4d", 0, 0.3014, 0.6626], ["O", "4d", 0, 0.2996, 0.4877], ["O", "4d", 0, 0.303, 0.9927], ["O", "4d", 0, 0.3105, 0.1623]], "relaxed_in": "r²SCAN+U (U = 1 eV on Cr)", "before_relaxation": {"source": "a calculated one from the Materials Project", "space_group": "Imm2", "cell": {"a": 6.741, "b": 6.774, "c": 18.569}, "sites": [["Cr", "2a", 0, 0, 0], ["Cr", "2a", 0, 0, 0.4901], ["Cr", "2b", 0, 0.5, 0.2427], ["Ta", "2a", 0, 0, 0.3201], ["Ta", "2a", 0, 0, 0.6585], ["Ta", "2a", 0, 0, 0.828], ["Ta", "2b", 0, 0.5, 0.0903], ["Ta", "2b", 0, 0.5, 0.4082], ["Ta", "2b", 0, 0.5, 0.5707], ["Ta", "2b", 0, 0.5, 0.7423], ["Ta", "2b", 0, 0.5, 0.9189], ["O", "4c", 0.1905, 0, 0.743], ["O", "4c", 0.1933, 0, 0.5784], ["O", "4c", 0.1983, 0, 0.9054], ["O", "4c", 0.2009, 0, 0.4067], ["O", "4c", 0.2143, 0, 0.2535], ["O", "4c", 0.2195, 0, 0.0643], ["O", "4d", 0, 0.2999, 0.3278], ["O", "4d", 0, 0.3013, 0.8267], ["O", "4d", 0, 0.3026, 0.6616], ["O", "4d", 0, 0.3042, 0.487], ["O", "4d", 0, 0.3035, 0.9915], ["O", "4d", 0, 0.3093, 0.1605]]}}, "notes_on_the_results": {"notes": ["Another state ties with parallel spins, which are shown by convention.", "Through its 6 O, Cr1 shares an edge with 1 Ta, and corners with 8 Ta. Through its 6 O, Cr2 shares edges with 2 Ta, and corners with 8 Ta. Through its 6 O, Cr3 shares edges with 2 Ta, and corners with 6 Ta. Through its 6 O, each Ta shares edges with 0 to 1 Cr and 0 to 2 Ta, and corners with 0 to 4 Cr and 2 to 6 Ta (Ta–O–Ta 124 to 146°).", "No other structure of this formula was found to lie lower.", "The lowest calculated mixture of competing phases rests on the fitted energy of Cr, with which that metal's compounds are usually off by 0.1 eV for each of its atoms, and seldom by over 0.3. Alloys and other metal-rich compounds of Cr are left out in r²SCAN+U, and one of them might lower the mixture.", "The magnetic order is undecided, since the lowest states are too close to rank with confidence.", "Occupations of the d shells' natural orbitals, out of 1 for each spin, with U = 1 eV on Cr: Cr1, majority 0.97 × 3, 0.31, 0.27 and minority 0.24, 0.21, 0.11, 0.10, 0.08; Cr2, majority 0.98 × 2, 0.97, 0.43, 0.28 and minority 0.21, 0.19, 0.08, 0.07, 0.06; Cr3, majority 0.98 × 2, 0.97, 0.38, 0.32 and minority 0.24, 0.19, 0.08 × 2, 0.07.", "The electrons with a U may settle in several states, and this is the lowest that a search found in this cell.", "Its Fermi level lies about 0.6 eV above a gap of about 1.0 eV, with 1 electron between them for every 35 atoms.", "The crystal comes out as a metal with its U, which suits insulators: a U favours moments, and an order of charges or orbitals that would open a gap can be missed."]}, "run_times": {"relaxation_and_ground_state": ["The learned potential PET-OMat, first guess at the structure, which DFT may not use (35 atoms): 15 s on 4 vCPUs (AMD EPYC).", "r²SCAN+U single point, 12 runs (35 atoms, spin-polarised): from 39 s (15 k-points, light settings) to 2.2 min (24 k-points) on 4 vCPUs (Intel Xeon), summing to 16 min.", "r²SCAN+U single point, 25 runs: from 13 s (35 atoms, 64 k-points, spin-polarised, light settings) to 9.0 min (70 atoms, 36 k-points, spin-polarised, light settings) on 16 vCPUs, summing to 67 min.", "r²SCAN+U search for the lowest filling of the orbitals, 2 runs (35 atoms, 9 k-points, spin-polarised, light settings): 58 s to 4.4 min each on 4 vCPUs (Intel Xeon).", "r²SCAN+U relaxation, 5 runs (spin-polarised): from 3.1 min (35 atoms, 120 k-points, 7 steps) to 21 min (70 atoms, 60 k-points, 12 steps) on 16 vCPUs, summing to 44 min.", "r²SCAN+U single point with band energies, 2 runs (35 atoms, 240 k-points, spin-polarised): 51 s (bands at 34 k-points) and 4.3 min (bands at 117 k-points) on 16 vCPUs.", "r²SCAN+U single point with density of states (35 atoms, 64 k-points, 512-point k-mesh for the density of states, spin-polarised): 2.8 min on 16 vCPUs (Intel Xeon).", "r²SCAN+U+SOC single point with density of states (35 atoms, 64 k-points, 512-point k-mesh for the density of states): 7.2 min on 16 vCPUs (Intel Xeon).", "Together these used 35 vCPU-hours."]}}